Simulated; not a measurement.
{"formula": "LaPd3S4", "space_group": "Pm-3n", "property": "surface energy and work function", "of": {"face": "(1 1 0)", "terminations": ["half a plane of Pd, with LaS2 at 1.20 Å beneath it as cut", "half a plane of Pd, with PdS2 at 1.20 Å beneath it as cut"]}, "method": {"name": "r²SCAN on a slab", "program": "dft", "known_error": "In our r²SCAN tests, work functions were 0.2 eV too low on average and up to 0.7 (37 faces of 16 crystals), and five elements' mean surface energies within 21% of measurement; compounds' are untested."}, "notes": ["The surface stress is rough: in our test on one face of a metal, it went from 0.8 to 1.9 N/m with the mesh and the thickness.", "The cut leaves half of one plane on each side, and a face that ends in a whole plane can have very different values.", "The cut breaks 9.3 Pd–S (2.39 Å) and 6.2 La–S (2.93 Å) bonds per nm², for the two new faces together.", "The slab's two sides differ, so its energy and stress are their means, and any pair of numbers is in the order of the terminations.", "The slab is bare and stoichiometric. A learned potential (PET-OMat) chose its cut and starting positions, from which r²SCAN relaxed it, with its middle held. A reconstruction may have been missed, and no other thickness was tried."], "caution": "Some of these results are doubtful; see the notes after them.", "values": {"mean_surface_energy_J_per_m2": 0.9, "work_function_eV": [3.75, 5.31], "mean_tensile_surface_stress_averaged_over_directions_N_per_m": 0.6, "outer_atoms_move_out_from_slab_middle_A": [{"Pd": -1.96}, {"Pd": -0.81}]}, "structure": {"cell": {"a": 6.767}, "sites": [["La", "2a", 0, 0, 0], ["Pd", "6c", 0.25, 0, 0.5], ["S", "8e", 0.25, 0.25, 0.25]], "relaxed_in": "r²SCAN", "starting_structure": "a calculated one from the Materials Project", "slab": {"atoms": 48, "thickness_A": 14.4, "surface_cell": {"a": 6.77, "b": 9.57, "gamma": 90.0}}}, "ground_state": {"method": "r²SCAN", "program": "dft", "energy_above_hull_meV_per_atom": 0, "magnetic_order": "none"}, "notes_on_the_results": {"notes": ["Relaxing forms new Pd–S bonds of 2.53 Å in place of severed ones.", "It moves Pd atoms by up to 2.0 Å, so the values are of a face that has rearranged, and may no longer end as it was cut.", "Another cut of this face gives 0.97 J/m², as the mean of its two sides.", "Another cut of this face gives 0.95 J/m²."]}, "run_times": {"this_property": ["The learned potential PET-OMat, first guess at the structure, which DFT may not use (16 atoms): 10 s on 4 vCPUs (AMD EPYC).", "The learned potential PET-OMat, screening and relaxations of candidate slabs, 3 runs (at most 112 atoms): from 2.0 min (1 face) to 3.4 min (7 faces) on 16 vCPUs (AMD EPYC), summing to 8.0 min.", "r²SCAN relaxation in a fixed cell, 5 runs (cell with vacuum): from 53 s (48 atoms, 24 k-points, 5 steps) to 2.0 min (48 atoms, 24 k-points, 7 steps) on 16 vCPUs (AMD EPYC), summing to 7.6 min.", "r²SCAN single point, 8 runs: from 22 s (16 atoms, 720 k-points) to 90 s (48 atoms, 48 k-points, cell with vacuum) on 16 vCPUs (AMD EPYC), summing to 8.1 min.", "Together these used 6.3 vCPU-hours.", "These runs were for 5 cuts of its faces together."]}}